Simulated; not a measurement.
{"formula": "IrPd2Pt9", "space_group": "P4/mmm", "property": "plasma frequency and Fermi velocity", "method": {"name": "r²SCAN", "program": "The DFT code and BoltzTraP2 26.3.1", "known_error": "In our tests on 28 metals, its plasma frequencies missed the measured ones by 13% in the median and were mostly too high, most of all in the magnets Fe and FeSn, at 1.7 and 2.6 times the measured."}, "notes": ["BoltzTraP2 interpolated the bands from 4800 irreducible k-points. The sums over the Fermi surface are at 300 K, without spin–orbit coupling. The plasma frequency is Drude's, unscreened. All electrons are taken to have one mean free path λ, which isn't calculated. Correlations that make electrons heavier are left out."], "values": {"plasma_frequency_eV": 5.79, "rms_fermi_velocity_1e5_m_per_s": 3.35, "resistivity_times_mean_free_path_1e-16_ohm_m2": 5.84, "lowest_plasma_frequency_eV": 5.34, "highest_plasma_frequency_eV": 6.0, "resistivity_times_mean_free_path_along_best_axis_1e-16_ohm_m2": 5.26, "resistivity_times_mean_free_path_along_worst_axis_1e-16_ohm_m2": 7.49}, "structure": {"cell": {"a": 3.927, "c": 11.758}, "sites": [["Ir", "1a", 0, 0, 0], ["Pd", "2g", 0, 0, 0.3302], ["Pt", "1c", 0.5, 0.5, 0], ["Pt", "2e", 0, 0.5, 0.5], ["Pt", "2h", 0.5, 0.5, 0.3341], ["Pt", "4i", 0, 0.5, 0.1641]], "relaxed_in": "r²SCAN", "starting_structure": "a calculated one from the Alexandria database"}, "ground_state": {"method": "r²SCAN", "program": "dft", "energy_above_hull_meV_per_atom": 28, "magnetic_order": "none"}, "notes_on_the_results": {"notes": ["The plasma frequency is 6.00 eV in the ab plane and 5.34 along c, with a root mean square of 5.79. On their own k-mesh, these sums have 1.72 states per eV and atom at the Fermi level.", "The resistivity times λ is 5.26 × 10⁻¹⁶ Ω m² in the ab plane and 7.49 along c, with a harmonic mean of 5.84."]}, "run_times": {"this_property": ["r²SCAN single point with band energies (12 atoms, 256 k-points, bands at 56 k-points): 23 s on 4 vCPUs (AMD EPYC).", "r²SCAN single point with band energies, 18 runs (12 atoms, 256 k-points): from 17 s (bands at 300 k-points) to 66 s (bands at 686 k-points) on 16 vCPUs, summing to 8.4 min.", "BoltzTraP2, band interpolation and Boltzmann transport, 5 runs (12 atoms): from 6 s (16 bands, 56 irreducible k-points) to 34 s (16 bands, 1,800 irreducible k-points) on 4 vCPUs (AMD EPYC), summing to 70 s.", "BoltzTraP2, band interpolation and Boltzmann transport (12 atoms, 16 bands, 4,800 irreducible k-points): 2.2 min on 32 vCPUs (AMD EPYC).", "Together these used 3.5 vCPU-hours."]}}